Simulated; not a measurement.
{"formula": "Ba3SrPa2O9", "space_group": "C2", "property": "spin–orbit splittings at the band edges", "method": {"name": "r²SCAN with spin–orbit coupling", "program": "dft", "known_error": "In our tests on 11 semiconductors with no atom heavier than tellurium, r²SCAN's split-off energies were typically 5% under the measured ones (in Carrier and Wei, arXiv:cond-mat/0403409), while its gaps are usually too narrow, and its spin splittings have had only one test against measurement (Sakano et al., arXiv:1205.3005)."}, "notes": ["The bands, and so the gap, were made self-consistent with spin–orbit coupling, with no atom moved.", "Coordinates of k are in the reciprocal axes of the conventional cell.", "The remaining notes are on the crystal's structure and ground state.", "Few compounds of Pa have been made, so a missing competing phase is likelier than usual.", "Where empty 5f levels set the gap, that in r²SCAN can be far narrower than a hybrid functional's, and we haven't tested it against measurement.", "With spin–orbit coupling a gap in r²SCAN is usually too narrow, so it needn't be nearer the real one than the gap without."], "values": {"r²SCAN_gap_without_the_coupling_eV": 3.68, "r²SCAN_gap_with_the_coupling_eV": 3.3, "valence_top_at": "near k = (0.04, 0, 0.08)", "conduction_bottom_at": "near k = (0, 0.25, 0.5)", "valence_spin_splitting_meV": 38, "valence_spin_splitting_coefficient_α_eV_Å": 0.28, "conduction_spin_splitting_meV": 61}, "structure": {"cell": {"a": 10.737, "b": 6.327, "c": 7.782, "beta": 90.78}, "sites": [["Ba", "2a", 0, 0, 0], ["Ba", "4c", 0.1583, 0.4833, 0.66], ["Sr", "2b", 0, 0.9749, 0.5], ["Pa", "4c", 0.1722, 0.4894, 0.1631], ["O", "2a", 0, 0.5695, 0], ["O", "4c", 0.0689, 0.2618, 0.3052], ["O", "4c", 0.1371, 0.7173, 0.356], ["O", "4c", 0.1576, 0.8947, 0.7241], ["O", "4c", 0.2145, 0.2449, 0.9633]], "relaxed_in": "r²SCAN", "starting_structure": "a guess, made by putting other elements into another crystal's structure, and relaxing or resizing it with learned potentials"}, "ground_state": {"method": "r²SCAN", "program": "dft", "energy_above_hull_meV_per_atom": 0, "magnetic_order": "none"}, "notes_on_the_results": {"notes": ["Without the coupling, neither edge is a threefold level that lies clear of the other bands, so no split-off energy is given.", "Spins at the valence edge: the band's two branches lie 38 meV apart. The edge lies 0.072 Å⁻¹ from Γ, where time reversal makes them meet, and 9.1 meV higher than the band there. Near Γ they part by 2αk, with a linear coefficient α of 0.28 eV Å roughly along [1 0 3], 0.06 along [0 1 0], and next to nothing at right angles to both. The spins keep mostly to one axis, roughly along [2 0 −3]. Their component along it makes up 100% of their squared length, with each direction of k weighted by its splitting squared. But the spin–orbit field that splits the branches keeps less to one axis than the spins do, since they follow it more fully along some axes than along others. The field's share, which is the largest α² over the sum of α² along α's three principal axes, is 95%, and counts as the overall share. Rashba's pattern makes up 43% of the spins' squared length, with the same weights.", "Spins at the conduction edge: the band's two branches lie 61 meV apart, with their spins along [0 1 0]. The edge is a valley away from the k-points at which time reversal makes them meet, so it has no linear coefficient. Of such points the band comes nearest to the edge at the zone-boundary point k = (0, 0, 0.5), 27 meV higher, near which its branches part by 2αk, with α of 0.17 eV Å along [0 1 0] and next to nothing across it.", "The remaining notes are on the crystal's structure and ground state.", "The crystal's relaxation began in space group P1 with 15 atoms in the primitive cell, and ended within 0.03 Å of the higher symmetry of space group C2."]}, "run_times": {"this_property": ["r²SCAN+SOC single point with band energies (15 atoms, 48 k-points, with a search for the band edges over many further k-points): 86 s on 16 vCPUs (Intel Xeon)."]}}